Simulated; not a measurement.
{"formula": "CaLa2Sc2In5", "space_group": "P4/mbm", "property": "Bader charges", "method": {"name": "r²SCAN, with Bader's analysis of the density", "program": "our DFT code", "known_error": "In our tests on over 100 crystals, our DFT code's and VASP's mean charges of an element differed by 0.01 e in the median, and by about 0.3 e at most, in perchlorates, where our DFT code's match a calculation with all the electrons."}, "notes": ["A Bader charge is not an oxidation state: in a salt it's usually smaller, and in an alloy it also counts how the atoms share the space.", "Our own script averages the atoms' charges, and gives any maximum of the density on a bond between two like atoms of a non-metal or metalloid to those atoms.", "Electrons between the atoms, as in an electride, count as an atom's unless the density has a maximum there."], "caution": "The crystal's structure or ground state is in some doubt; see the notes after the results.", "structure": {"cell": {"a": 10.697, "c": 4.734}, "sites": [["Ca", "2a", 0, 0, 0], ["La", "4g", 0.1829, 0.6829, 0], ["Sc", "4g", 0.3851, 0.8851, 0], ["In", "2c", 0, 0.5, 0.5], ["In", "8j", 0.0607, 0.2068, 0.5]], "relaxed_in": "r²SCAN", "starting_structure": "a calculated one from the Alexandria database"}, "values": {"mean_charges_e": {"Ca": 1.33, "La": 1.01, "Sc": 1.15, "In": -1.13}, "mean_basin_volumes_Å3": {"Ca": 15.2, "La": 27.9, "Sc": 14.1, "In": 34.3}}, "ground_state": {"method": "r²SCAN", "program": "our DFT code", "energy_above_hull_meV_per_atom": 102, "magnetic_order": "ferromagnetic", "kind_of_order_is_decided_in_this_method": false}, "notes_on_the_results": {"notes": ["The remaining notes are on the crystal's structure and ground state.", "The magnetic order is undecided, since the lowest states are too close to rank with confidence. DFT often gives a metal weak moments that the real one lacks, so this one's may not be real."]}, "run_times": {"this_property": ["Our DFT code, r²SCAN single point with Bader charges (20 atoms, 192 k-points, spin-polarised): 2.0 min on 16 vCPUs (Intel Xeon)."]}}